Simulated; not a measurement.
{"formula": "LiMn2(PO4)3", "space_group": "P-1", "property": "Bader charges", "method": {"name": "r²SCAN+U (U = 1.7 eV on Mn), with Bader's analysis of the density", "program": "our DFT code", "known_error": "In our tests on over 100 crystals, our DFT code's and VASP's mean charges of an element differed by 0.01 e in the median, and by about 0.3 e at most, in perchlorates, where our DFT code's match a calculation with all the electrons."}, "notes": ["Sites are numbered by element in the order of the structure's list, and are given only where an element's atoms differ by 0.05 e or more.", "A Bader charge is not an oxidation state: in a salt it's usually smaller, and in an alloy it also counts how the atoms share the space.", "Our own script averages the atoms' charges, and gives any maximum of the density on a bond between two like atoms of a non-metal or metalloid to those atoms.", "The remaining notes are on the crystal's structure and ground state.", "In our tests on oxides, the gap in r²SCAN with a U missed measured ones by 0.5 eV on average, and was about as often too wide as too narrow.", "r²SCAN+U can choose the wrong magnetic order, or give one to a crystal that really has none."], "structure": {"cell": {"a": 8.031, "b": 8.12, "c": 8.59, "alpha": 62.08, "beta": 62.26, "gamma": 60.29}, "sites": [["Li", "2i", 0.2396, 0.4344, 0.1237], ["Mn", "2i", 0.1411, 0.6462, 0.574], ["Mn", "2i", 0.3501, 0.8541, 0.9467], ["P", "2i", 0.037, 0.2486, 0.7489], ["P", "2i", 0.2517, 0.0291, 0.2491], ["P", "2i", 0.4681, 0.5346, 0.7481], ["O", "2i", 0.0138, 0.2991, 0.5637], ["O", "2i", 0.1061, 0.4001, 0.7386], ["O", "2i", 0.1132, 0.2415, 0.261], ["O", "2i", 0.172, 0.7118, 0.098], ["O", "2i", 0.181, 0.0343, 0.7966], ["O", "2i", 0.1956, 0.8795, 0.4365], ["O", "2i", 0.2124, 0.012, 0.0989], ["O", "2i", 0.2563, 0.6234, 0.7343], ["O", "2i", 0.373, 0.4998, 0.4311], ["O", "2i", 0.4689, 0.0066, 0.2012], ["O", "2i", 0.469, 0.3373, 0.9128], ["O", "2i", 0.5028, 0.6745, 0.7951]], "relaxed_in": "r²SCAN+U (U = 1.7 eV on Mn)", "starting_structure": "a calculated one from the Materials Project"}, "values": {"mean_charges_e": {"Li": 0.91, "Mn": 2.16, "P": 3.89, "O": -1.41}, "charges_of_unlike_sites_e": {"O1": -1.41, "O2": -1.4, "O3": -1.43, "O4": -1.43, "O5": -1.39, "O6": -1.4, "O7": -1.37, "O8": -1.38, "O9": -1.42, "O10": -1.4, "O11": -1.43, "O12": -1.45}, "mean_basin_volumes_Å3": {"Li": 3.2, "Mn": 6.5, "P": 2.8, "O": 14.6}}, "ground_state": {"method": "r²SCAN+U", "program": "our DFT code", "energy_above_hull_meV_per_atom": 14, "magnetic_order": "antiferromagnetic"}, "notes_on_the_results": {"notes": ["The basins leave out 2% of the cell, where the density is under 0.001 electrons per bohr³."]}, "run_times": {"this_property": ["Our DFT code, r²SCAN+U single point with Bader charges (36 atoms, 120 k-points, spin-polarised): 3.6 min on 16 vCPUs (Intel Xeon)."]}}